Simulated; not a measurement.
{"material": "amorphous Sc₀.₆Y₀.₄O₀.₉₁N₀.₃₉ on GaN", "family": "amorphous insulators on GaN and silicon carbide", "design": {"channel": "GaN", "host": "Sc", "guest": "Y", "share": 0.4, "nitrogen": 0.3}, "what": "one cell of amorphous Sc₀.₆Y₀.₄O₀.₉₁N₀.₃₉", "formula": "Sc27Y18N17O42", "method": "Quenched from the melt with the learned potential PET-MAD, which also gave the vibrations, and relaxed with its cell in r²SCAN (our DFT code). The gap with vibrations is from one snapshot, so its difference from the gap at rest is noisy. A gap is at Γ. It passes over one filled level for every 20 anions, and up to as many empty ones that are spread over fewer than ten atoms. The optical permittivity is from r²SCAN in VASP.", "check_against_measurements": {"summary": "Barriers for holes were compared with 18 photoemission values from three groups, mostly of simple oxides on GaN. A change of insulator within one group's values was 0.63 eV off, against 1.03 eV for predicting no change, but among the metal oxides alone it was hardly better than predicting no change. Barriers for electrons failed the same check (1.6 eV off, no better than no change), and oxynitrides, the interface's own dipole and the other properties are unchecked.", "properties": {"barrier for holes": {"bar": "missed, with an error in a change of 0.63 eV, where 0.5 was allowed and predicting no change gives 1.03", "least_change_taken_as_resolved": "0.65 eV"}}, "failed": {"barrier for electrons": "an error in a change of 1.63 eV, against a bar of 0.50 and 1.60 for predicting no change"}}, "known_limit": "Against 12 measured cases on GaN and SiC, ten of this method's conduction edges were within about 0.8 eV, as often high as low. MgO's was about 3 eV too low, and that of an oxide of Al and Ti 1.5 eV too high. So a change in the barrier for electrons between insulators was no better than predicting none.", "caveats": ["By our own rule, a cell is partly crystallised if its cations' strongest Bragg peak is over half a perfect crystal's. Glassy ones have 0.15 to 0.4 of it, and some lie between.", "The hybrid's gaps of these glasses can miss those of real films by about 2 eV either way. Silica's is 9.9 eV against a measured 8.9 (Afanas'ev and Stesmans, 2000), and MgO's barriers on GaN are 2.3 eV for holes and 0.1 for electrons, against a measured 1.2 and 2.8 (Supardan and colleagues, 2019)."], "quench_ps": 13.8, "partly_crystallised": false, "density_g_cm3": 4.227, "optical_permittivity_zz": 4.8, "gap_ev": {"r2scan": 3.1, "hse06": 3.907, "dielectric_dependent_pbe0": 4.317, "dielectric_dependent_pbe0_with_vibrations": 4.096}, "cations": {"Sc": {"anions_around": 5.296, "median_bond_angstrom": 2.122}, "Y": {"anions_around": 6.111, "median_bond_angstrom": 2.313}}, "largest_force_left_ev_angstrom": 0.058, "structure_from_learned_potential": {"lattice_angstrom": [[11.379, 0.0, 0.0], [0.0, 11.379, 0.0], [0.0, 0.0, 11.379]], "sites_fractional": [["Sc", 0.1522, 0.4248, 0.5249], ["Sc", 0.1012, 0.5857, 0.7736], ["O", 0.76, 0.1944, 0.1907], ["Y", 0.044, 0.4137, 0.0114], ["O", 0.9259, 0.1437, 0.6764], ["O", 0.9625, 0.0683, 0.4157], ["N", 0.8404, 0.3514, 0.9741], ["Sc", 0.2802, 0.5563, 0.0261], ["O", 0.5544, 0.5129, 0.606], ["Y", 0.3921, 0.8619, 0.9722], ["Sc", 0.0764, 0.9207, 0.3219], ["O", 0.2604, 0.2494, 0.1933], ["Y", 0.3878, 0.5965, 0.4982], ["Y", 0.8024, 0.2151, 0.8211], ["Sc", 0.371, 0.1908, 0.524], ["Sc", 0.1344, 0.9939, 0.0792], ["O", 0.7058, 0.1249, 0.4334], ["O", 0.1503, 0.7545, 0.6765], ["O", 0.282, 0.7355, 0.3885], ["N", 0.9727, 0.0255, 0.1705], ["O", 0.6503, 0.8564, 0.6188], ["Sc", 0.3167, 0.6929, 0.7505], ["Sc", 0.9878, 0.9939, 0.5827], ["N", 0.2261, 0.0278, 0.3049], ["Sc", 0.6668, 0.5066, 0.4672], ["O", 0.2933, 0.1964, 0.8381], ["N", 0.0836, 0.1905, 0.9857], ["Y", 0.1076, 0.1964, 0.7531], ["Y", 0.8104, 0.0362, 0.2877], ["O", 0.0373, 0.555, 0.4318], ["O", 0.8553, 0.5332, 0.1987], ["N", 0.7669, 0.3754, 0.3869], ["O", 0.7718, 0.6441, 0.479], ["O", 0.0067, 0.7569, 0.3472], ["Sc", 0.9234, 0.1788, 0.0701], ["O", 0.8181, 0.0782, 0.9547], ["Sc", 0.7767, 0.7327, 0.6408], ["Sc", 0.5831, 0.5909, 0.8411], ["O", 0.611, 0.2139, 0.8578], ["O", 0.5011, 0.1726, 0.0831], ["N", 0.4414, 0.7654, 0.1421], ["N", 0.7466, 0.6441, 0.8036], ["Y", 0.8294, 0.7119, 0.3], ["Sc", 0.5897, 0.365, 0.6978], ["O", 0.3189, 0.893, 0.7851], ["O", 0.708, 0.9587, 0.1163], ["O", 0.522, 0.5391, 0.3623], ["Sc", 0.3261, 0.8473, 0.2607], ["Y", 0.3766, 0.3831, 0.2772], ["O", 0.458, 0.2668, 0.6558], ["O", 0.1656, 0.8323, 0.1718], ["O", 0.7149, 0.8759, 0.3451], ["Y", 0.5857, 0.9752, 0.4726], ["Sc", 0.1595, 0.6167, 0.3106], ["O", 0.0532, 0.4011, 0.782], ["Sc", 0.6294, 0.0701, 0.9974], ["Sc", 0.3821, 0.1072, 0.2307], ["O", 0.4912, 0.434, 0.8336], ["N", 0.4573, 0.2221, 0.3611], ["N", 0.0477, 0.8944, 0.958], ["Sc", 0.8851, 0.9239, 0.0343], ["N", 0.1423, 0.5653, 0.1352], ["N", 0.2204, 0.2686, 0.5978], ["Sc", 0.0301, 0.7245, 0.5349], ["O", 0.9751, 0.3173, 0.1951], ["O", 0.9042, 0.7619, 0.101], ["O", 0.9084, 0.841, 0.6051], ["O", 0.0165, 0.3158, 0.4413], ["O", 0.6132, 0.3827, 0.1866], ["Sc", 0.5163, 0.8585, 0.7272], ["Y", 0.8469, 0.2431, 0.5196], ["Sc", 0.5981, 0.8561, 0.2028], ["Y", 0.8038, 0.6229, 0.0152], ["O", 0.1049, 0.8933, 0.4941], ["N", 0.4357, 0.0251, 0.5962], ["O", 0.6878, 0.7069, 0.1701], ["Y", 0.2755, 0.9048, 0.5786], ["N", 0.2613, 0.4804, 0.3942], ["N", 0.2143, 0.6896, 0.9065], ["O", 0.4112, 0.4647, 0.1027], ["O", 0.4765, 0.9539, 0.3024], ["O", 0.2359, 0.4024, 0.9484], ["Sc", 0.9364, 0.4387, 0.3402], ["Sc", 0.6354, 0.2556, 0.317], ["Sc", 0.255, 0.2207, 0.0095], ["Y", 0.8673, 0.4852, 0.7689], ["N", 0.5387, 0.9643, 0.8843], ["O", 0.6277, 0.5385, 0.0024], ["O", 0.9798, 0.5843, 0.9276], ["O", 0.4714, 0.7208, 0.8415], ["N", 0.2557, 0.54, 0.6626], ["O", 0.9629, 0.6103, 0.6618], ["Sc", 0.7881, 0.3727, 0.1534], ["Sc", 0.077, 0.7218, 0.043], ["N", 0.7645, 0.3464, 0.6708], ["O", 0.407, 0.7606, 0.6082], ["Sc", 0.1414, 0.8726, 0.8113], ["Y", 0.5415, 0.5907, 0.1734], ["Y", 0.3147, 0.3777, 0.7545], ["Y", 0.5462, 0.3485, 0.0058], ["Y", 0.1001, 0.1946, 0.307], ["Y", 0.4495, 0.1087, 0.78], ["O", 0.3059, 0.0296, 0.0503], ["O", 0.1265, 0.009, 0.696]]}, "structure_after_r2scan": {"lattice_angstrom": [[11.587, 0.224, -0.042], [0.224, 11.515, -0.052], [-0.042, -0.052, 10.969]], "sites_fractional": [["Sc", 0.1461, 0.4306, 0.5348], ["Sc", 0.1021, 0.5912, 0.7723], ["O", 0.7641, 0.1942, 0.1893], ["Y", 0.0398, 0.4241, 0.0429], ["O", 0.9273, 0.1487, 0.6812], ["O", 0.9648, 0.0784, 0.42], ["N", 0.8532, 0.3465, 0.9733], ["Sc", 0.2748, 0.5545, 0.026], ["O", 0.555, 0.5173, 0.6248], ["Y", 0.3948, 0.8651, 0.9734], ["Sc", 0.0809, 0.9235, 0.3168], ["O", 0.257, 0.245, 0.206], ["Y", 0.3867, 0.5955, 0.4994], ["Y", 0.8021, 0.2191, 0.8238], ["Sc", 0.3745, 0.1779, 0.5174], ["Sc", 0.1282, 0.001, 0.0652], ["O", 0.7073, 0.1241, 0.4351], ["O", 0.1495, 0.75, 0.6706], ["O", 0.2804, 0.7398, 0.3896], ["N", 0.9735, 0.0176, 0.1671], ["O", 0.6467, 0.8475, 0.6159], ["Sc", 0.3173, 0.693, 0.7519], ["Sc", 0.9824, 0.9955, 0.5859], ["N", 0.2421, 0.0226, 0.3426], ["Sc", 0.6686, 0.5046, 0.4779], ["O", 0.2871, 0.1997, 0.833], ["N", 0.0853, 0.1796, 0.9862], ["Y", 0.1092, 0.1994, 0.7375], ["Y", 0.8139, 0.0336, 0.2874], ["O", 0.0356, 0.5603, 0.4341], ["O", 0.8666, 0.5295, 0.1885], ["N", 0.7648, 0.3767, 0.3809], ["O", 0.7743, 0.636, 0.4752], ["O", 0.0097, 0.7618, 0.3372], ["Sc", 0.9294, 0.1827, 0.0766], ["O", 0.8162, 0.0812, 0.9554], ["Sc", 0.7819, 0.7302, 0.6405], ["Sc", 0.5831, 0.5841, 0.8217], ["O", 0.61, 0.2172, 0.8537], ["O", 0.5019, 0.1733, 0.0845], ["N", 0.4467, 0.7653, 0.1443], ["N", 0.7469, 0.6351, 0.7973], ["Y", 0.8355, 0.7106, 0.2946], ["Sc", 0.5812, 0.3553, 0.7008], ["O", 0.3134, 0.8881, 0.7879], ["O", 0.7106, 0.9574, 0.116], ["O", 0.524, 0.5332, 0.3681], ["Sc", 0.3306, 0.8495, 0.2626], ["Y", 0.3708, 0.3808, 0.2811], ["O", 0.4478, 0.2668, 0.6542], ["O", 0.1729, 0.8439, 0.1679], ["O", 0.7218, 0.8745, 0.3444], ["Y", 0.5934, 0.9749, 0.4723], ["Sc", 0.1587, 0.6207, 0.3175], ["O", 0.0719, 0.4048, 0.7315], ["Sc", 0.6325, 0.0715, 0.9982], ["Sc", 0.3845, 0.1044, 0.2325], ["O", 0.4783, 0.4332, 0.836], ["N", 0.4633, 0.2195, 0.3602], ["N", 0.044, 0.8938, 0.9506], ["Sc", 0.8837, 0.9259, 0.0259], ["N", 0.1414, 0.5728, 0.1387], ["N", 0.2126, 0.2517, 0.5536], ["Sc", 0.026, 0.7316, 0.5346], ["O", 0.9761, 0.3164, 0.2085], ["O", 0.9001, 0.761, 0.0905], ["O", 0.9017, 0.8481, 0.6047], ["O", 0.0041, 0.3281, 0.4644], ["O", 0.6154, 0.3829, 0.1846], ["Sc", 0.5095, 0.8577, 0.7197], ["Y", 0.8436, 0.2439, 0.5173], ["Sc", 0.6039, 0.8533, 0.1992], ["Y", 0.8003, 0.6221, 0.0054], ["O", 0.0952, 0.8914, 0.4945], ["N", 0.4409, 0.0172, 0.6027], ["O", 0.6888, 0.6999, 0.1688], ["Y", 0.273, 0.9074, 0.5586], ["N", 0.2593, 0.4853, 0.3984], ["N", 0.2089, 0.6882, 0.9074], ["O", 0.4091, 0.4671, 0.1067], ["O", 0.4838, 0.9531, 0.301], ["O", 0.2223, 0.4021, 0.955], ["Sc", 0.9321, 0.4414, 0.3491], ["Sc", 0.6349, 0.2541, 0.3137], ["Sc", 0.2473, 0.2191, 0.0139], ["Y", 0.8778, 0.4812, 0.7595], ["N", 0.5377, 0.9644, 0.8889], ["O", 0.6295, 0.5302, 0.9949], ["O", 0.9804, 0.5705, 0.9213], ["O", 0.4738, 0.7181, 0.8402], ["N", 0.2605, 0.5408, 0.6645], ["O", 0.9581, 0.6236, 0.6643], ["Sc", 0.7869, 0.3741, 0.1562], ["Sc", 0.0768, 0.7307, 0.0468], ["N", 0.7558, 0.3516, 0.6685], ["O", 0.4016, 0.7619, 0.6043], ["Sc", 0.142, 0.8719, 0.8033], ["Y", 0.5431, 0.5884, 0.1728], ["Y", 0.3108, 0.3799, 0.7606], ["Y", 0.5404, 0.3491, 0.007], ["Y", 0.1223, 0.1976, 0.3609], ["Y", 0.4485, 0.1102, 0.7853], ["O", 0.3043, 0.0326, 0.0599], ["O", 0.128, 0.0117, 0.6904]]}, "run_times": ["r²SCAN and HSE06 on the channel's crystal in our DFT code (4 atoms): 11 s on 16 vCPUs (Intel Xeon).", "melt, quench and vibrations of the glass with PET-MAD, 6 runs (104 atoms): 1,626 to 2,167 s each on 4 vCPUs (AMD EPYC).", "r²SCAN relaxation of the glass in our DFT code, 6 runs (104 atoms): 159 to 746 s each on 16 vCPUs (Intel Xeon).", "levels of the glass in our DFT code, once with HSE06 and twice with dielectric-dependent PBE0, 6 runs (104 atoms): 358 to 598 s each on 16 vCPUs (Intel Xeon).", "melt and quench of the insulator on the channel with PET-MAD, 10 runs (291 atoms): 619 to 1,644 s each on 16 vCPUs (AMD EPYC, Intel Xeon).", "r²SCAN relaxation of the stack in our DFT code, 10 runs (381 atoms): 455 to 1,761 s each on 16 vCPUs (Intel Xeon)."]}